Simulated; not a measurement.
{"formula": "AgOCN", "space_group": "P2_1/m", "property": "lattice thermal conductivity", "of": {"temperature_K": 600}, "method": {"name": "the phonons' Boltzmann equation with three-phonon, four-phonon and isotope scattering, and wave-like tunnelling between branches, on forces from r²SCAN+rVV10", "program": "The DFT code, phono3py 4.13 and FourPhonon 1.3, with our own scripts for the force constants", "known_error": "In our tests near 300 K, some in PBEsol, crystals that were too anharmonic for this method or had imaginary modes came out at 0.3 to 4 times the measured value."}, "notes": ["Wavevectors q are in the reciprocal axes of the conventional cell.", "The remaining notes are on the crystal's structure and ground state.", "r²SCAN+rVV10 puts Cu's and Ag's filled d levels too high, so such a compound's gap is typically 0.6 to 1.1 eV too narrow, and can close."], "caution": "Some of these results are doubtful; see the notes after them.", "values": {"conductivity_W_per_m_K": null}, "structure": {"cell": {"a": 3.275, "b": 6.113, "c": 5.605, "beta": 86.41}, "sites": [["Ag", "2a", 0, 0, 0], ["C", "2e", 0.3186, 0.25, 0.4239], ["O", "2e", 0.4402, 0.25, 0.6191], ["N", "2e", 0.2045, 0.25, 0.2248]], "relaxed_in": "r²SCAN+rVV10", "starting_structure": "a measured one from the Crystallography Open Database"}, "ground_state": {"method": "r²SCAN+rVV10", "program": "dft", "energy_above_hull_meV_per_atom": 241, "magnetic_order": "none"}, "notes_on_the_results": {"notes": ["The conductivity isn't settled, since at 600 K the calculated widths of its phonons are on average 64.9% of their frequencies, counting none as over 100%, and we trust this perturbation theory only up to 8%. Without four-phonon scattering, whose calculated rates are unsure once they are so high, the mean width would be 11.2%. The fitted force constants give no imaginary phonon.", "Much of the heat would pass by tunnelling between modes, which this method overestimates in a crystal of weakly bound layers, chains or molecules. The solution itself came to 1.98 W/(m K), as a mean over directions. That and the figures below may be far off, and count as no values. In our tests, crystals that were too anharmonic mostly came out at 0.4 to 0.9 times their measured conductivities, but CuI at 4 times. The force constants were fitted to the forces in 178 randomly displaced supercells, with Born charges found by perturbation theory with r²SCAN.", "By direction, the solution came to 0.92 W/(m K) along a, 0.47 along b and 4.78 along c, and its principal values are 0.15, 0.47 and 5.34. The lowest lies 19° from the normal to b and c. The lowest isn't settled, since much of it is tunnelling between modes, which this method overestimates across weakly bound layers or chains. The middle principal value, 0.47, may be too high, since 58% of it is tunnelling between modes, which this method overestimates across weakly bound chains or molecules.", "The heat capacity is 2.50 MJ/(m³ K). In displacements as large as classical thermal motion's, the cubic forces are 26% of the harmonic ones. The strongest bonds set that figure, which says little of a loosely held atom. Over all the modes, most of which carry little heat, the phonons' widths are on average 64.9% of their frequencies, and would be 11.2% without four-phonon scattering. Four-phonon collisions make 67% of the scattering of those that carry the heat.", "Half of the heat is carried by phonons below 41 cm⁻¹, and nine tenths below 279, in a spectrum that reaches 2335 and whose widest gap runs from 1339 to 2198. Half is carried by free paths of over 0.44 nm, in modes that hold 3.2% of the heat capacity. Half is carried by phonons that are faster than 1.5 km/s, and half by those that live longer than 0.39 ps. These medians follow whichever modes still carry the heat, so more scattering can raise them.", "By frequency, in steps of 50 cm⁻¹ from zero, the shares of the heat are 58, 22, 1, 2, 3, 8 and 3%, with 4% above 350. By branch, counted from the lowest at each wavevector, the first 6 carry 22, 15, 15, 11, 8 and 7%, and the other 18 together 23%.", "These are the 8 modes with the largest shares of the heat on this mesh of 1,377 wavevectors, each with its number of equivalent wavevectors, its frequency, speed and lifetime, and their joint share: branch 2 at q = (0, 1/9, 0), ×2, 11 cm⁻¹, 1.8 km/s, 12 ps, 3.2%; branch 3 at q = (0, 0, 1/9), ×2, 20 cm⁻¹, 2.9 km/s, 2.8 ps, 2.2%; branch 1 at q = (1/17, 1/9, 0), ×4, 11 cm⁻¹, 2.0 km/s, 3.1 ps, 1.7%; branch 3 at q = (0, 1/9, 0), ×2, 19 cm⁻¹, 3.0 km/s, 2.2 ps, 1.6%; branch 1 at q = (1/17, 0, 0), ×2, 5 cm⁻¹, 1.4 km/s, 8.6 ps, 1.4%; branch 2 at q = (1/17, 0, 0), ×2, 7 cm⁻¹, 1.7 km/s, 5.6 ps, 1.2%; branch 3 at q = (1/17, 0, 0), ×2, 16 cm⁻¹, 2.6 km/s, 2.1 ps, 1.1%; branch 1 at q = (1/17, 1/9, −1/9), ×4, 14 cm⁻¹, 1.7 km/s, 2.8 ps, 1.0%. The modes nearest Γ also stand for the longer waves that the mesh misses, so their shares, and those of the lowest frequencies, depend on the mesh. The four-phonon rates are sampled at random, so the lifetime and share of a mode that is scattered mostly that way can be far off.", "It would be 24% higher without four-phonon scattering, the same with one isotope of each element, and the same by relaxation times, which treat every collision as resisting the flow. Tunnelling between modes gives 94% of it, or 1.9 W/(m K), which is left out of the shares of the heat above. In grains of 100 nm, whose walls scatter every phonon, it is 1.98 W/(m K), or 100% as much. Of the heat in those grains, tunnelling aside, half is carried below 42 cm⁻¹ and nine tenths below 280, and the lowest three branches carry 50%. Tunnelling isn't calculated again for the mean values without four-phonon scattering, with one isotope of each element and in grains, but is held at 1.9 W/(m K).", "By the fitted force constants, the lowest optical mode at Γ is 27 cm⁻¹, moving the atoms mostly along a, with 99% of its kinetic energy on Ag; and the lowest mode of the waves that double the cell, at q = (0, 1/2, 0), is 19 cm⁻¹, with 84% of its kinetic energy on Ag. Under 40 cm⁻¹ the fit can be off by tens of cm⁻¹, and can hide a weak instability.", "At 600 K its phonons are strongly damped. Heat then also shifts their frequencies, which is left out, and can change the value by a third or more. The widths and the four-phonon share may be too high, and the conductivity too low, since the crystal has stiff bonds, with phonons up to 2335 cm⁻¹, and where such bonds swing, as in a molecular ion, this method can overstate four-phonon scattering.", "Its harmonic spectrum, by frozen waves, leaves it unsettled whether any mode is imaginary.", "The remaining notes are on the crystal's structure and ground state.", "Its volume ends 6% smaller than in the measured structure from which it began. The calculation leaves out thermal and zero-point expansion.", "Learned potentials relaxed some other structures of this formula and put them higher, and DFT didn't calculate them, so one may still be lower."]}, "run_times": {"this_property": ["Drawing of randomly displaced supercells: 2 s on 4 vCPUs (AMD EPYC).", "r²SCAN+rVV10 single point, 164 runs: from 8 s (24 atoms, 2×2×2 k-mesh) to 24 s (40 atoms, 8 k-points) on 4 vCPUs (AMD EPYC), summing to 40 min.", "r²SCAN+rVV10 single point, 18 runs: from 6 s to 12 s (both of those: 40 atoms, 12 k-points) on 16 vCPUs (AMD EPYC), summing to 2.9 min.", "r²SCAN DFPT permittivity and Born charges with their ground state (8 atoms, 84 k-points, further k-points of its own for the field's response): 10 s on 16 vCPUs (AMD EPYC).", "phono3py and FourPhonon, phonon Boltzmann transport with three-phonon scattering and randomly sampled four-phonon processes, after a fit of force constants to given forces (8 atoms, 1,377 three-phonon q-points): 6.8 min on 16 vCPUs (Intel Xeon).", "Together these used 5.3 vCPU-hours."]}}